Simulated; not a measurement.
{"formula": "K2ZrTe3", "space_group": "P2_1/c", "property": "effective masses", "method": {"name": "r²SCAN+rVV10 without spin–orbit coupling or phonons, as the bare bands' conductivity masses, averaged over each edge's carriers at 300 K", "program": "The DFT code and BoltzTraP2 26.3.1", "known_error": "In our tests against HSE06 with spin–orbit coupling, r²SCAN's mean masses were 8% off for the electrons of 12 semiconductors and 13% off for the holes of nine, which were mostly too light."}, "notes": ["A carrier's mass is the harmonic mean over directions.", "The distance to the next band is the least at one k-point, among the states within 0.1 eV of the edge.", "Spin–orbit coupling on its heavy atoms can change the masses markedly.", "Coordinates of k are in the reciprocal axes of the conventional cell."], "caution": "Some of these results are doubtful; see the notes after them.", "values": {"electron_mass_mₑ": 0.45, "electron_masses_by_direction_mₑ": {"along c": 0.17, "along b": 1.5, "normal to the bc plane": 14}, "electron_density_of_states_mass_mₑ": 1.0, "effective_density_of_conduction_states_at_300_K_per_cm3": 2.6e+19, "conduction_bottom_at": "Γ", "distance_to_the_next_conduction_band_eV": 0.01, "hole_mass_mₑ": 0.78, "hole_masses_by_direction_mₑ": {"at 2° from c": 0.3, "along b": 2.5, "at 2° from the normal to the bc plane": 5.2}, "hole_density_of_states_mass_mₑ": 4.5, "effective_density_of_valence_states_at_300_K_per_cm3": 2.4e+20, "valence_top_at": "zone-boundary point k = (0.5, 0, 0)", "distance_to_the_next_valence_band_eV": 0.0}, "structure": {"cell": {"a": 8.745, "b": 14.339, "c": 7.013, "beta": 103.71}, "sites": [["K", "4e", 0.1193, 0.1394, 0.0232], ["K", "4e", 0.3346, 0.0295, 0.6492], ["Zr", "4e", 0.2905, 0.7503, 0.3105], ["Te", "4e", 0.0656, 0.6525, 0.0124], ["Te", "4e", 0.2751, 0.5853, 0.5747], ["Te", "4e", 0.4572, 0.1895, 0.3507]], "relaxed_in": "r²SCAN+rVV10", "starting_structure": "a calculated one from the Materials Project"}, "ground_state": {"method": "r²SCAN+rVV10", "program": "dft", "energy_above_hull_meV_per_atom": 10, "magnetic_order": "none"}, "notes_on_the_results": {"notes": ["With spin–orbit coupling the valence top is at Γ, so the holes' masses may differ from these.", "The remaining notes are on the crystal's structure and ground state.", "The crystal lies 10 meV per atom above another structure of this formula, one from OQMD in space group P2_1/m.", "The ground state's band edges weren't searched for again with spin–orbit coupling, so its gap with that may be too wide.", "In r²SCAN+rVV10, a gap as narrow as this crystal's is often half the real one, or less."]}, "run_times": {"this_property": ["r²SCAN+rVV10 single point with band energies, 6 runs (24 atoms, 40 k-points): from 30 s (bands at 24 k-points) to 2.0 min (bands at 320 k-points) on 16 vCPUs (AMD EPYC), summing to 8.5 min.", "BoltzTraP2, band interpolation and Boltzmann transport (24 atoms, 10 bands, 679 irreducible k-points): 13 s on 4 vCPUs (AMD EPYC).", "Together these used 2.3 vCPU-hours."]}}